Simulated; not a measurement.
{"formula": "SiI3", "space_group": "R-3", "property": "effective masses", "method": {"name": "r²SCAN+rVV10 without spin–orbit coupling or phonons, as the bare bands' conductivity masses, averaged over each edge's carriers at 300 K", "program": "The DFT code and BoltzTraP2 26.3.1", "known_error": "We have no test on crystals of molecules, whose masses depend strongly on the functional, and whose real carriers often hop as small polarons."}, "notes": ["A carrier's mass is the harmonic mean over directions.", "The distance to the next band is the least at one k-point, among the states within 0.1 eV of the edge.", "Spin–orbit coupling on its heavy atoms can change the masses markedly.", "Values are capped at 50 mₑ. A heavier mass is only rough, and the interpolation's noise can make it far too light.", "Coordinates of k are in the reciprocal axes of the conventional cell.", "The remaining notes are on the crystal's structure and ground state.", "In a crystal of molecules, the gap in r²SCAN+rVV10 was typically 35 to 45% narrower than by G₀W₀ in our tests.", "With spin–orbit coupling a gap in r²SCAN+rVV10 is usually too narrow, so it needn't be nearer the real one than the gap without."], "values": {"electron_mass_mₑ": 1.1, "electron_masses_by_direction_mₑ": {"in the ab plane": 0.73, "along c": "over 50"}, "electron_density_of_states_mass_mₑ": 3.9, "effective_density_of_conduction_states_at_300_K_per_cm3": 1.9e+20, "conduction_bottom_at": "near k = (0.33, 0.33, 0.19)", "distance_to_the_next_conduction_band_eV": 0.33, "hole_mass_mₑ": 2.0, "hole_masses_by_direction_mₑ": {"in the ab plane": 2.0, "along c": 2.0}, "hole_density_of_states_mass_mₑ": 4.2, "effective_density_of_valence_states_at_300_K_per_cm3": 2.2e+20, "valence_top_at": "zone-boundary point k = (0, 0.5, 1)", "distance_to_the_next_valence_band_eV": 0.01}, "structure": {"cell": {"a": 7.158, "c": 22.121}, "sites": [["Si", "6c", 0, 0, 0.0528], ["I", "18f", 0.0057, 0.3286, 0.086]], "relaxed_in": "r²SCAN+rVV10", "starting_structure": "a measured one from the Crystallography Open Database"}, "ground_state": {"method": "r²SCAN+rVV10", "program": "dft", "energy_above_hull_meV_per_atom": 0, "magnetic_order": "none"}, "notes_on_the_results": {"notes": ["Electrons, whose edge lies at a point near k = (0.33, 0.33, 0.19): 0.73 mₑ in the ab plane and 86 along c, with a harmonic mean of 1.09. Their density-of-states mass, with all bands and valleys, is 3.89 mₑ. At the edge's own wavevector, the next band lies 0.37 eV higher. Among the states within 0.1 eV of the edge, that vertical distance falls to about 0.33 eV."]}, "run_times": {"this_property": ["r²SCAN+rVV10 single point with band energies, 2 runs (8 atoms, 32 k-points): 7 s (bands at 1 k-point) and 8 s (bands at 35 k-points) on 4 vCPUs (AMD EPYC).", "r²SCAN+rVV10 single point with band energies, 4 runs (8 atoms, 32 k-points): from 10 s (bands at 254 k-points) to 17 s (bands at 320 k-points) on 16 vCPUs (AMD EPYC), summing to 54 s.", "BoltzTraP2, band interpolation and Boltzmann transport (8 atoms, 7 bands, 519 irreducible k-points): 5 s on 4 vCPUs (Intel Xeon).", "Together these used 16 vCPU-minutes."]}}